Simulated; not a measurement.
{"formula": "Rh2Ge3Se3", "space_group": "R-3", "property": "point defect", "of": {"defect": "O on Se's site", "site": ["Se", "18f", 0.0509, 0.597, 0.5966]}, "method": {"name": "r²SCAN supercell at one k-point, searched from several starting structures in PBEsol, corrected for its size, and set against HSE06's band edges", "program": "VASP 6.6.1, with our DFT code for the band edges and the permittivity, and pydefect 0.10.1 for the correction"}, "notes": ["O₂ is taken as no richer than at 1000 K and 1 bar, and all else is at 0 K."], "caution": "Some of these results are doubtful; see the notes after them.", "values": {"host_band_gap_eV": 0.97, "stable_charges": [0], "transition_levels": [], "formation_energy_with_fermi_level_at_valence_band_top_eV": {"0": 1.83, "-3": 4.87, "-4": 6.16}, "formation_energy_with_fermi_level_in_mid_gap_eV": 1.83, "growth_for_these_energies": {"favours_the_defect": "most", "chemical_potentials_from_elements_at_0_K_eV": {"O": -2.57, "Se": -0.62}, "in_equilibrium_with": ["solid RhGeSe (structure by analogy)", "solid GeO₂ from the Materials Project", "solid RhGe from the Materials Project"]}}, "structure": {"cell": {"a": 12.125, "c": 14.93}, "sites": [["Rh", "6c", 0, 0, 0.2469], ["Rh", "18f", 0.0011, 0.4973, 0.2491], ["Ge", "18f", 0.0106, 0.174, 0.8391], ["Ge", "18f", 0.0587, 0.6036, 0.106], ["Se", "18f", 0.0242, 0.1866, 0.3338], ["Se", "18f", 0.0509, 0.597, 0.5966]], "relaxed_in": "r²SCAN", "starting_structure": "a calculated one from the Materials Project"}, "ground_state": {"method": "r²SCAN", "program": "our DFT code", "energy_above_hull_meV_per_atom": 0, "magnetic_order": "none"}, "notes_on_the_results": {"notes": ["Charges from +2 to −4 were calculated, in a supercell of 64 atoms whose images lie 12.1 Å apart. There, at one mean-value k-point, away from Γ, VASP relaxed 28 defect structures with PBEsol, and then, with r²SCAN, the best at each charge that the defect held. A relaxation stops, often at its first step in the second functional, once it is predicted to gain under 4 meV more in the first or 8 meV in the second, and that gain is counted. One that runs out of steps may have up to 50 meV left. The size correction (after Kumagai and Oba) uses a static permittivity of 22. Of two sites it is on the one that is lowest at a charge of 0, by 0.01 eV in PBEsol. Its other charges were started only there, and on another site its levels may differ.", "Aligned by the mean electrostatic potential, HSE06's valence-band top lies 0.12 eV below r²SCAN's, and its conduction-band bottom 0.21 eV above r²SCAN's, whose gap is 0.65 eV with the supercell's settings. Unless it is said below, a deep level stays put while those edges move, so its depth changes by that edge's shift.", "The defect is neutral at every Fermi level, with no level in the gap. No negative state was found to be stable in the gap (though the crossing (0/−3) lies only 0.04 eV inside the conduction band).", "At a charge of 0, it has 1 Ge at 1.81 Å and 2 Rh at 2.42 Å, where Se had 2 Rh at 2.52 Å and 2 Ge at 2.52 to 2.69 Å (of which 1 Ge is now 3.63 Å away), and lies 0.6 Å off the site.", "At a charge of −4 it or the atoms near it can rearrange, but the best such structure that was found misses being stable by 0.45 eV where it comes nearest: it has 2 Ge at 1.87 to 1.91 Å, where Se had 2 Rh at 2.52 Å and 2 Ge at 2.52 to 2.69 Å (of which 2 Rh are now 3.15 to 3.18 Å away), and lies 0.8 Å off the site.", "These further numbers aren't settled. A state at a charge of −1 isn't counted, since a carrier is too loosely held for this method to be trusted on its energy. If it is counted, then by r²SCAN's own states, at 0, −1, −2, −3 and −4, (0/−1) lies 0.04 eV below the conduction-band bottom. A carrier in a wide orbital is counted from its band edge there, and moves with it from r²SCAN to HSE06. The energy of so spread an electron depends on the cell. At its one k-point, the perfect crystal's lowest empty level lies 0.07 eV above the conduction-band bottom.", "At a charge of −3, where it isn't stable, the last carriers may be the band's own, which only so small a cell holds near the defect. An electron that might trap itself beside it wasn't sought. Only the nearest neighbours are listed, so longer bonds may be left out.", "The remaining notes are on the crystal's structure and ground state.", "At its size, the gap in r²SCAN is typically 20 to 40% too narrow, by our tests, and can be under half the real one."], "on_the_method": {"known_error": "This sort of defect wasn't checked systematically, but donors' levels deeper than 0.1 eV were 0.4 eV from measured ones on average, and anion vacancies' 0.6 eV; formation energies were 0.5 eV off for Schottky and Frenkel pairs, nearly all in halides, and a like calculation of neutral oxygen vacancies was 0.8 eV off."}}, "run_times": {"this_property": ["Our DFT code, r²SCAN single point (32 atoms, 3×3×3 k-mesh): 26 s on 4 vCPUs (AMD EPYC).", "Our DFT code, HSE06 single point with band energies (32 atoms, 32 k-points, bands at 1 k-point): 5.1 min on 32 vCPUs (AMD EPYC).", "Our DFT code, HSE06 single point (32 atoms, 32 k-points): 3.8 min on 32 vCPUs (AMD EPYC).", "Our DFT code, r²SCAN single point with band energies (32 atoms, 32 k-points, bands at 4 k-points): 14 s on 16 vCPUs (AMD EPYC).", "Our DFT code, r²SCAN DFPT Γ-point phonons, permittivity and Born charges with their ground state (32 atoms, 54 k-points, further k-points of its own for the field's response): 10 min on 16 vCPUs (AMD EPYC).", "pydefect, finite-size charge corrections, 29 runs: 2 to 3 s each on 4 vCPUs (AMD EPYC), summing to 75 s.", "Its runs, timed or not, include those on the perfect crystal, and any on an element, but not those behind its hull of competing phases."]}}